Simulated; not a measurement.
{"formula": "Li2HfF6", "space_group": "P-31m", "property": "point defect", "of": {"defect": "F vacancy"}, "method": {"name": "DD-RSH-CAM supercell at one k-point, with the atoms held where r²SCAN left them after a search in PBEsol, and corrected for its size", "program": "VASP 6.6.1, with our DFT code for the band gap and the permittivities, and pydefect 0.10.1 for the correction", "known_error": "Seven anion vacancies' levels were 0.2 eV from measured ones on average."}, "notes": ["Charges from +1 to −3 were calculated, in a supercell of 72 atoms whose images lie 9.9 Å apart. There, at one mean-value k-point, away from Γ, VASP relaxed eleven defect structures with PBEsol, and then, with r²SCAN, the best at each charge that the defect held. A relaxation stops, often at its first step in the second functional, once it is predicted to gain under 4 meV more in the first or 8 meV in the second, and that gain is counted. One that runs out of steps may have up to 50 meV left. The size correction (after Kumagai and Oba) uses a static permittivity of 7.9 to 9.8 by axis.", "The remaining notes are on the crystal's structure and ground state.", "The gap of a halide in r²SCAN is typically 25 to 35% too narrow, by our tests."], "caution": "Some of these results are doubtful; see the notes after them.", "values": {"host_band_gap_eV": 14.12, "stable_charges": [1, 0, -1], "further_charges_may_be_stable": true, "transition_levels": [{"charges": "+1/0", "above_valence_band_eV": 10.59, "below_conduction_band_eV": 3.53}, {"charges": "0/-1", "above_valence_band_eV": 11.84, "below_conduction_band_eV": 2.28}]}, "structure": {"cell": {"a": 4.942, "c": 4.62}, "sites": [["Li", "2c", "1/3", "2/3", 0], ["Hf", "1b", 0, 0, 0.5], ["F", "6k", 0.3293, 0, 0.2442]], "relaxed_in": "r²SCAN", "starting_structure": "a measured one from the Crystallography Open Database"}, "ground_state": {"method": "r²SCAN", "program": "our DFT code", "energy_above_hull_meV_per_atom": 0, "magnetic_order": "none"}, "notes_on_the_results": {"notes": ["VASP then ran DD-RSH-CAM on five of the defect's structures and on the perfect cell, with the atoms held. Those are the states that were stable in r²SCAN or might become so, and the hybrid hasn't tested any other charge. The valence-band top is the perfect cell's highest level, moved by r²SCAN's step from its k-point to the true top, and the gap of 14.1 eV is DD-RSH-CAM's by our DFT code. These values leave out spin–orbit coupling, which narrows the ground state's gap by 0.08 eV. DD-RSH-CAM's share of exact exchange falls from 100% at short range to 45% at long range, which is the inverse of the crystal's electronic permittivity, and is half way between at 0.3 Å. Where a band edge is made of d levels whose shell isn't full, DD-RSH-CAM's gap can be far too wide: by 1 to 3 eV in the monoxides from MnO to NiO (Liu et al., 2020, J. Phys.: Condens. Matter 32, 015502). In our tests it is 0.7 eV too wide in TiO₂, whose shell is empty, and in LiCoO₂, whose cobalt has no moment, it is 6.5 eV where HSE06 gives 4.2.", "The study in r²SCAN has these doubts. A charge more negative than −1 would be unusual for this defect, and isn't counted. Whether a charge more negative than −1 is stable isn't known, since that turns on an energy that this method can't give. The hybrid ran only on its structures, so a level beside a charge of −2 isn't settled here either.", "As the Fermi level rises through the gap, the defect's charge seems to go from +1 to 0, then −1, then −2, then −3. (+1/0) lies 10.59 eV above the valence-band top and 3.53 eV below the conduction-band bottom. (0/−1) lies 11.84 eV above the valence-band top and 2.28 eV below the conduction-band bottom. (−1/−2) isn't settled, and came out 12.96 eV above the valence-band top and 1.16 eV below the conduction-band bottom. (−2/−3) isn't settled, and came out 13.37 eV above the valence-band top and 0.75 eV below the conduction-band bottom.", "Counting from the valence-band top, the study from r²SCAN's energies, in HSE06's gap of 9.9 eV, has (+1/0) at 7.58 eV; (0/−1) at 8.84 eV; (−1/−2) at 9.76 eV. That puts (+1/0) 2.33 eV, (0/−1) 1.06 eV and (−1/−2) 0.15 eV below HSE06's conduction-band bottom. Not all of that study's levels are settled.", "At a charge of +1, its 2 nearest Li (at first 2.00 Å away) move about 0.25 Å outwards, and its nearest Hf (at first 2.01 Å away) moves about 0.45 Å outwards. At a charge of 0, with one unpaired electron and 78% of the atoms' spin on one Hf, its 2 nearest Li (at first 2.00 Å away) move about 0.05 Å outwards, and its nearest Hf (at first 2.01 Å away) moves by under 0.05 Å on average. At a charge of −1, its 2 nearest Li (at first 2.00 Å away) move about 0.1 Å inwards, and its nearest Hf (at first 2.01 Å away) moves about 0.25 Å inwards. At a charge of −2, with one unpaired electron and 69% of the atoms' spin on two Hf, its 2 nearest Li (at first 2.00 Å away) move about 0.1 Å inwards, and its nearest Hf (at first 2.01 Å away) moves about 0.3 Å inwards. At a charge of −3, its 2 nearest Li (at first 2.00 Å away) move about 0.15 Å inwards, and its nearest Hf (at first 2.01 Å away) moves about 0.4 Å inwards.", "At a charge of −2 or −3 the defect has more electrons than its kind usually holds. The extra electrons may be trapped on the host's atoms beside it, and no run shows whether they would be lower if trapped far away.", "In the study in r²SCAN, the last electron at a charge of −1 is bound hardly more deeply, if at all, than one that traps itself in the perfect crystal, which gains 1.51 eV with its self-interaction avoided. So it may belong or pass to the host, and that charge may not be stable.", "The remaining notes are on the crystal's structure and ground state.", "Learned potentials relaxed some other structures of this formula and put them higher, and DFT didn't calculate them, so one may still be lower."]}, "run_times": {"this_property": ["Our DFT code, r²SCAN DFPT permittivity and Born charges with their ground state (9 atoms, 5×5×5 k-mesh, further k-points of its own for the field's response): 11 s on 4 vCPUs (AMD EPYC).", "Our DFT code, RPA@r²SCAN dielectric matrix at one q-point with its ground state (9 atoms, 2×2×2 k-mesh, 877 empty bands, 150 eV screening cutoff): 20 s on 4 vCPUs (Intel Xeon).", "Our DFT code, DD-RSH-CAM single point (9 atoms, 4×4×4 k-mesh): 21 s on 16 vCPUs (Intel Xeon).", "Our DFT code, DD-RSH-CAM's screened stand-in single point with band energies (9 atoms, 4×4×4 k-mesh, bands at 2 k-points): 20 s on 16 vCPUs (Intel Xeon).", "Our DFT code, r²SCAN single point (9 atoms, 5×5×5 k-mesh): 7 s on 4 vCPUs (Intel Xeon).", "Our DFT code, HSE06 single point with band energies (9 atoms, 4×4×4 k-mesh, bands at 2 k-points): 8 s on 16 vCPUs (AMD EPYC).", "Our DFT code, r²SCAN single point with band energies (9 atoms, 252 k-points, bands at 4 k-points): 10 s on 4 vCPUs (Intel Xeon).", "Our DFT code, r²SCAN DFPT Γ-point phonons, permittivity and Born charges with their ground state (9 atoms, 5×5×5 k-mesh, further k-points of its own for the field's response): 13 s on 16 vCPUs (Intel Xeon).", "pydefect, finite-size charge corrections, 16 runs: 2 to 3 s each on 4 vCPUs, summing to 36 s.", "Its runs, timed or not, include those on the perfect crystal, and the semilocal search for the defect's structures."]}}